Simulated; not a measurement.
{"subject": "Segregation of B as an interstitial to the Σ5 (310)[001] symmetric tilt boundary of RuAl (CsCl type)", "series": ["Guests as interstitials at the Σ5 (310)[001] symmetric tilt boundary of RuAl (CsCl type), in which the guest changes", "B as an interstitial at the grain boundaries of RuAl (CsCl type), in which the boundary changes"], "method": "Plane-wave PAW r²SCAN, at a cutoff of 450 eV, with no spin–orbit coupling, zero-point energy or entropy. The periodic cell has 156 sites and one guest for every 0.84 nm² of the boundary, 8.9 Å from its images. Its size is fixed, and its second boundary, whose atoms are held, is 12.5 Å away. The learned potential PET-MAD proposed forms at the boundary from 66 starts. r²SCAN relaxed 7 of those forms, mostly the likeliest to be lowest. The perfect crystal, in a cell of 128 sites, was searched likewise. The potential also started the guest on the host's sites, with that atom pushed into a hole or onto the face, and in further holes. Forms that DFT found lower from those are included. Throughout, the perfect crystal included, the guest is an added atom. It may prefer another sort of site, which isn't compared here. A guest beside a vacancy wasn't tried, and a large one may lie lower there. Relaxations ran to 0.015 eV/Å, looser than the program's default, on 4 k-points with a Gaussian smearing of 0.25 eV. Each energy is a single point on 26 k-points, at a smearing of 0.15 eV, with a search for lower electronic states, extrapolated to no smearing. In those the program solves a few k-points and interpolates to the rest, which isn't its default, and the search's trials take a coarser mesh. The other cells' meshes are about as dense. The other methods are such single points on r²SCAN's lowest structures, scaled to their own volume of RuAl: PBEsol (360 eV, lengths × 0.9975) and RPBE (360 eV, lengths × 1.0131). Neighbours are an element's atoms up to 1.25 times as far as its nearest. A segregation energy is a form's energy less that of the guest's lowest form in the perfect crystal, so a negative one means that the boundary binds it. Whether the guest would dissolve or precipitate isn't tested.", "known_errors": "In our tests on 6 cases in conducting compounds, twice the area moved the lowest segregation energy by 0.03 eV on average (3% of the mean size, and at most 0.05 eV), and the change in the work of separation by 0.02 eV on average (2% of the mean size, and at most 0.03 eV). Harder searches on other potentials found a form over 0.05 eV lower, in the bulk or at the boundary, in 1 of 20 random cases, and on the faces in 1 of 20. The wider cells were of NiAl, RuAl and TiN, the searches were in those, ZrN and TaN, and neither had a silicide or an antisite. An added guest in a conducting compound has many forms. ", "lab_check": "Too few measurements could be compared to pass or fail our segregation energies in conducting compounds. Against the only one, a loosely measured free energy in NiAl, r²SCAN bound the guest too strongly, by 438% of the measured size.", "clean_boundary": {"method": "r²SCAN", "crystal": "CsCl type", "sigma": 5, "disorientation_deg": 36.87, "energy_J_m2": 1.424, "excess_volume_A": 0.25, "work_of_separation_J_m2": 3.66, "roomiest_hole_radius_A": 2.05, "roomiest_hole_radius_in_the_bulk_A": 1.67, "repeat_in_coincidence_cells": 1, "found_by": "A search of 759 trials on interatomic potentials, ranked by the learned PET-MAD, varied the grains' slide, the boundary's number of atoms and its repeat, at the crystal's composition. r²SCAN relaxed the lowest candidates, and this is the lowest of those that ended soundly, or the simplest that ties with it."}, "in_the_perfect_crystal": [{"form": "interstitial", "r²SCAN": {"nearest_site_of_the_clean_cell_A": 1.49, "guest_to_neighbours_A": {"Al": [1.97, 1.97], "Ru": [2.04, 2.04, 2.04, 2.04]}, "guest_Voronoi_volume_A3": 8.2, "largest_move_of_the_host_A": 0.48, "guest_Bader_charge_e": -1.05}}], "at_the_boundary": [{"form": "interstitial, 0.2 Å from the plane", "such_places_per_nm2": 3.55, "r²SCAN": {"nearest_site_of_the_clean_cell_A": 1.61, "guest_to_neighbours_A": {"Ru": [2.04, 2.04, 2.09, 2.21], "Al": [2.33, 2.33]}, "guest_Voronoi_volume_A3": 10.9, "largest_move_of_the_host_A": 0.53, "guest_Bader_charge_e": -0.22, "segregation_energy_eV": -1.36}}, {"form": "interstitial, 0.7 Å from the plane", "such_places_per_nm2": 3.55, "r²SCAN": {"nearest_site_of_the_clean_cell_A": 1.33, "guest_to_neighbours_A": {"Ru": [2.0, 2.1, 2.12, 2.15, 2.46], "Al": [2.21, 2.37]}, "guest_Voronoi_volume_A3": 9.9, "largest_move_of_the_host_A": 0.95, "guest_Bader_charge_e": -0.46, "segregation_energy_eV": -1.26}}, {"form": "interstitial, 1.0 Å from the plane", "such_places_per_nm2": 3.55, "r²SCAN": {"nearest_site_of_the_clean_cell_A": 1.7, "guest_to_neighbours_A": {"Ru": [1.99, 1.99, 2.22, 2.35], "Al": [2.35, 2.35, 2.58, 2.58]}, "guest_Voronoi_volume_A3": 10.1, "largest_move_of_the_host_A": 0.34, "guest_Bader_charge_e": -0.29, "segregation_energy_eV": -1.15}}, {"form": "interstitial, 0.5 Å from the plane", "such_places_per_nm2": 3.55, "r²SCAN": {"nearest_site_of_the_clean_cell_A": 1.79, "guest_to_neighbours_A": {"Ru": [2.03, 2.03, 2.08, 2.23], "Al": [2.43, 2.43, 2.49, 2.5]}, "guest_Voronoi_volume_A3": 10.1, "largest_move_of_the_host_A": 0.28, "guest_Bader_charge_e": -0.32, "segregation_energy_eV": -1.03}}, {"form": "interstitial, 0.7 Å from the plane", "such_places_per_nm2": 3.55, "r²SCAN": {"nearest_site_of_the_clean_cell_A": 1.96, "guest_to_neighbours_A": {"Ru": [2.12, 2.31, 2.31], "Al": [2.2, 2.2, 2.31, 2.31, 2.36, 2.36]}, "guest_Voronoi_volume_A3": 9.2, "largest_move_of_the_host_A": 0.67, "guest_Bader_charge_e": -1.61, "segregation_energy_eV": -0.53}}, {"form": "interstitial, 4.0 Å from the plane", "such_places_per_nm2": 3.55, "r²SCAN": {"nearest_site_of_the_clean_cell_A": 1.34, "guest_to_neighbours_A": {"Ru": [2.02, 2.02, 2.08, 2.08], "Al": [2.03, 2.07]}, "guest_Voronoi_volume_A3": 8.7, "largest_move_of_the_host_A": 0.74, "guest_Bader_charge_e": -0.9, "segregation_energy_eV": -0.07}}], "lowest_form": {"segregation_energy_eV": {"r²SCAN": -1.36, "PBEsol": -1.39, "RPBE": -1.27}, "agreement": "The methods agree on the sign. In r²SCAN, PBEsol and RPBE the boundary binds the guest. They span 0.12 eV, or 9% of the largest."}, "cohesion": {"method": "The cell is parted at the weakest cut that was found for the clean boundary (others may be as weak) by 13 Å of vacuum, with a dipole correction, and relaxed. The change in the work of separation is the guest's energy on the faces less that in its lowest form at the boundary (Rice and Wang's measure), so a positive one strengthens it and a negative one embrittles it. This is ideal brittle parting, with no plasticity, and it matters only as far as the guest gathers there. r²SCAN relaxed 5 of the potential's forms on the faces.", "lab_check": "Too few measurements could be compared to pass or fail our changes to cohesion in conducting compounds. r²SCAN had the right sign for 0 of 2 guests that mechanical tests find to strengthen NiAl's boundaries, or for 2 of 2 with the guest left where the cut finds it. No other compound was checked.", "doubts": ["Some of these results are doubtful; see the notes after them."], "with_the_guest_in_its_lowest_form_on_or_just_under_either_face": {"form": "added, 0.7 Å beneath the outermost plane of a face that ends in Ru, though open to the vacuum, near a site of Ru, whose atom it has pushed out", "r²SCAN": {"site_without_the_guest": {"neighbours": "6 Ru at a mean 2.68 Å and 2 Al at a mean 2.99 Å"}, "guest_to_the_pushed_atom_A": 1.99, "guest_off_that_site_A": 0.79, "guest_to_neighbours_A": {"Ru": [1.99, 2.05, 2.11, 2.16, 2.43], "Al": [2.38]}, "largest_move_of_the_host_but_for_the_pushed_atom_A": 0.16, "guest_Bader_charge_e": -0.12, "change_in_work_function_eV": -0.02, "segregation_energy_eV": -1.28}, "change_in_work_of_separation_eV_per_guest": {"r²SCAN": 0.07, "PBEsol": 0.08, "RPBE": -0.04}, "at_this_coverage": {"r²SCAN": {"J_m2": 0.01, "percent_of_the_clean_work": 0.4}}, "agreement": "In r²SCAN and PBEsol it raises the work of separation of the boundary. In RPBE the value is within 0.05 eV of zero. They span 0.12 eV, or 150% of the largest."}, "with_the_guest_left_where_that_cut_finds_it": {"form": "added, 0.3 Å beyond the outermost plane of a face that ends in Ru", "r²SCAN": {"guest_to_neighbours_A": {"Ru": [1.94, 1.94, 2.1, 2.26]}, "largest_move_of_the_host_A": 0.46, "guest_Bader_charge_e": 0.01, "change_in_work_function_eV": 0.36, "segregation_energy_eV": -0.98}, "change_in_work_of_separation_eV_per_guest": {"r²SCAN": 0.37, "PBEsol": 0.12, "RPBE": 0.09}, "at_this_coverage": {"r²SCAN": {"J_m2": 0.07, "percent_of_the_clean_work": 1.9}}, "agreement": "The methods agree on the sign. In r²SCAN, PBEsol and RPBE it raises the work of this parting, which isn't the easiest. They span 0.28 eV, or 76% of the largest."}, "notes_on_the_results": {"doubts": ["In r²SCAN, PBEsol and RPBE, on the faces, the cell without the guest is magnetic, and the guest can change its moments."]}}, "structure": {"about": "The lowest form at the boundary, relaxed in r²SCAN, in Å, from the guest outwards. The boundary is normal to z.", "cell": [[8.949, 0.0, 0.0], [0.0, 9.433, 0.0], [0.0, 0.0, 25.033]], "atoms": "B 0.00 0.00 0.00; Ru 1.81 0.92 -0.24; Ru -1.81 0.92 -0.24; Ru 0.00 -1.91 0.83; Ru 0.00 1.25 1.82; Al -1.51 -1.28 -1.24; Al 1.51 -1.28 -1.24; Ru 0.00 -0.06 -2.90; Al -1.49 -0.56 2.83; Al 1.49 -0.56 2.83; Al -1.50 1.93 -2.38; Al 1.50 1.93 -2.38; Ru -3.02 -1.47 0.85; Ru 3.02 -1.47 0.85; Al -1.51 3.14 1.06; Al 1.51 3.14 1.06; Ru 0.00 3.53 -0.99; Ru 0.00 -3.02 -2.11; Ru -3.00 1.30 1.98; Ru 3.00 1.30 1.98; Al -1.48 -3.87 -0.32; Al 1.48 -3.87 -0.32; Ru -2.98 -0.08 -2.94; Ru 2.98 -0.08 -2.94; Al -1.59 -3.24 2.22; Al 1.59 -3.23 2.22; Ru 0.00 -2.33 3.89; Ru -4.47 0.76 -0.06; Al -1.48 -1.96 -3.98; Al 1.48 -1.96 -3.98; Ru 0.00 0.50 4.68; Ru -2.98 -3.03 -2.12; Ru 2.98 -3.03 -2.12; Al 1.47 2.41 3.82; Al -1.47 2.41 3.82; Ru -2.98 3.57 -0.99; Ru 2.98 3.57 -0.99; Al -4.47 -1.29 -1.30; Ru 0.00 2.77 -4.11; Ru 0.00 4.27 2.73; Al 1.50 0.80 -4.92; Al -1.50 0.80 -4.92; Al -4.47 -0.53 2.88; Al -4.47 1.87 -2.28; Ru -2.99 -2.30 3.95; Ru 2.99 -2.30 3.95; Al 4.47 3.16 1.06; Ru -2.97 0.51 4.72; Ru 2.97 0.51 4.72; Al 1.49 4.55 -3.02; Al -1.49 4.55 -3.02; Ru -3.00 2.76 -4.10; Ru 3.00 2.76 -4.10; Ru -3.00 4.24 2.79; Ru 3.00 4.24 2.79; Al -4.47 -3.85 -0.33; Al -4.47 -3.20 2.21; Ru 0.00 -1.05 -5.86; Al 1.47 -1.32 5.77; Al -1.48 -1.32 5.77; Ru 0.00 -3.89 -4.90; Al -4.47 -1.97 -4.00; Al 4.47 2.41 3.87; Al 1.49 -4.24 4.77; Al -1.49 -4.24 4.77; Ru 0.00 3.36 5.70; Ru -2.98 -1.05 -5.87; Ru 2.98 -1.05 -5.87; Al 4.47 0.80 -4.91; Al 1.48 1.45 6.59; Al -1.48 1.45 6.59; Ru 2.98 -3.89 -4.90; Ru -2.98 -3.89 -4.90; Ru 0.00 1.77 -6.82; Al -4.47 4.55 -3.01; Al -1.50 3.71 -5.96; Al 1.50 3.71 -5.96; Ru -2.97 3.36 5.71; Ru 2.97 3.36 5.72; Ru 0.00 -3.23 6.66; Al -4.47 -1.30 5.80; Al 1.49 -2.98 -6.76; Al -1.49 -2.98 -6.76; Ru 0.00 -0.37 7.63; Ru 2.98 1.77 -6.82; Ru -2.99 1.77 -6.82; Al -4.47 -4.25 4.78; Al 1.49 -0.08 -7.77; Al -1.49 -0.08 -7.77; Ru 2.98 -3.23 6.66; Ru -2.98 -3.23 6.66; Al 4.47 1.45 6.60; Ru 2.98 -0.37 7.64; Ru -2.98 -0.37 7.64; Al 4.47 3.72 -5.96; Al 4.47 -2.98 -6.76; Ru 0.00 2.44 8.46; Ru 0.00 -2.01 -8.61; Al 1.49 4.36 7.61; Al -1.49 4.36 7.61; Al 1.49 -2.28 8.52; Al -1.49 -2.28 8.52; Al 4.47 -0.08 -7.77; Ru 0.00 4.61 -7.83; Al 1.49 2.69 -8.69; Al -1.49 2.69 -8.69; Ru 2.98 2.44 8.46; Ru -2.98 2.44 8.46; Ru 2.98 -2.02 -8.62; Ru -2.98 -2.02 -8.62; Ru 2.98 4.61 -7.83; Ru -2.98 4.61 -7.83; Al 1.49 0.67 9.52; Al -1.49 0.67 9.52; Ru 0.00 0.83 -9.76; Al 4.47 4.36 7.61; Al 4.47 -2.28 8.52; Al 4.47 2.69 -8.69; Ru 2.98 0.83 -9.76; Ru -2.98 0.83 -9.76; Ru 0.00 -4.14 9.58; Ru 0.00 -1.19 10.40; Al 1.49 -3.81 -9.68; Al -1.49 -3.81 -9.68; Al 1.49 -1.16 -10.34; Al -1.49 -1.16 -10.34; Al 4.47 0.67 9.52; Ru 2.98 -4.14 9.58; Ru -2.99 -4.14 9.58; Al 1.49 3.34 10.23; Al -1.49 3.33 10.23; Ru 2.98 -1.19 10.40; Ru -2.98 -1.19 10.40; Ru 0.00 3.79 -10.61; Al 4.47 -3.81 -9.68; Al 4.47 -1.16 -10.34; Al 4.47 3.33 10.23; Ru 2.98 3.79 -10.61; Ru -2.98 3.79 -10.61; Ru 0.00 1.68 11.57; Al 1.49 -2.94 11.22; Al -1.49 -2.94 11.22; Al 1.49 1.96 -11.44; Al -1.49 1.96 -11.44; Ru 0.00 -2.89 -11.69; Ru 2.98 1.68 11.57; Ru -2.98 1.68 11.57; Al 1.49 -0.35 12.17; Al -1.49 -0.35 12.17; Ru 2.98 -2.89 -11.69; Ru -2.98 -2.89 -11.69; Al 4.47 -2.94 11.22; Al 4.47 1.96 -11.44; Al 4.47 -0.35 12.17; Ru 1.49 4.40 12.43; Ru -1.49 4.40 12.43; Ru 4.47 4.40 12.43"}, "run_times": ["relaxations with the learned potential PET-MAD, which propose the guest's sites, 4 runs (128 to 156 atoms): 140 to 283 s each on 16 vCPUs (AMD EPYC, Intel Xeon).", "r²SCAN relaxation, 16 runs (128 to 157 atoms): 93 to 357 s each on 8 vCPUs (AMD EPYC).", "r²SCAN single point, with a search for lower electronic states, in the DFT code, 2 runs (128 to 129 atoms): 162 to 328 s each on 16 vCPUs (AMD EPYC).", "PBEsol stresses of the perfect crystal, for its lattice, in the DFT code (2 atoms): 5 s on 16 vCPUs (AMD EPYC).", "PBEsol single point, with a search for lower electronic states, in the DFT code, 6 runs (128 to 157 atoms): 16 to 104 s each on one H200.", "RPBE stresses of the perfect crystal, for its lattice, in the DFT code (2 atoms): 5 s on 16 vCPUs (AMD EPYC).", "RPBE single point, with a search for lower electronic states, in the DFT code, 4 runs (129 to 157 atoms): 19 to 67 s each on one H200.", "RPBE single point, with a search for lower electronic states, in the DFT code, 3 runs (128 to 157 atoms): 20 to 44 s each on one H100.", "r²SCAN single point, with a search for lower electronic states, in the DFT code, 10 runs (156 to 157 atoms): 40 to 248 s each on one H200.", "r²SCAN relaxation, in which at least one calculation stopped for want of memory: 240 s on 8 vCPUs (AMD EPYC).", "r²SCAN relaxation (156 atoms): 448 s on 16 vCPUs (AMD EPYC).", "r²SCAN relaxation, 6 runs (156 to 157 atoms): 22 to 44 s each on one H200.", "r²SCAN single point, with a search for lower electronic states, in the DFT code (156 atoms): 3,758 s on 32 vCPUs (AMD EPYC).", "r²SCAN relaxation, 6 runs (156 to 157 atoms): 24 to 53 s each on one H100.", "r²SCAN single point, with a search for lower electronic states, in the DFT code, 2 runs (157 atoms): 175 to 296 s each on one H100.", "PBEsol single point, with a search for lower electronic states, in the DFT code (157 atoms): 48 s on one H100."]}